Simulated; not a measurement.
{"what": "The passage of one Cu atom through monolayer 1H-WSe₂ with no defect, at 4% biaxial tension.", "series": ["Metals through monolayer 1H-WSe₂ with no defect, at 4% biaxial tension (the metal changes)", "Cu through monolayer 1H-WSe₂ with no defect, under biaxial tension (the strain changes)"], "method": "Plane-wave PAW DFT in our DFT code, with a smooth cutoff about 450 eV, Gaussian smearing of 0.01 eV, a dipole correction and a search for lower electronic states at each minimum and top. Structures, and every value that names no other method, are from r²SCAN+rVV10 on Γ alone, at its own lattice constant. The values of HSE06+rVV10, rev-vdW-DF2, RPBE are single points at those structures, and not their own minima or saddles. HSE06's rVV10 has our DFT code's own fitted damping. RPBE has no dispersion. Each value under energies includes the change that r²SCAN+rVV10 gave on a Γ-centred 3×3 k-mesh. The periodic cell is neutral, with one guest, and the sheet free-standing, with no substrate, metal film or field. Energies are static, with no zero-point or thermal terms, and with collinear spin and no spin–orbit coupling.", "search": "The learned potential PET-MAD-S 1.6 proposed the structures: it dropped the atom on up to ten spots of each face (or of one, where they're alike) and put it at 16 random places in the sheet, all within 2.6 Å of the cell's middle, and relaxed 6 ways through, of which 1 had its minima relaxed in DFT. The minima and tops given here were then relaxed in r²SCAN+rVV10, with every atom free and the cell fixed, the tops by a climbing elastic band. The atom was also dropped on any of the usual sites that those lacked in r²SCAN+rVV10 itself. The path is the lowest over all those hops, which may be joined through copies by symmetry. Hops that looked far lower than the highest weren't climbed. No path was tried on which the atom stays behind in place of one of the sheet's, so a lower route may exist.", "lab_check": "The barriers are unchecked, as we found no measured one for a metal's passage through a known opening. Against related measurements, mostly on supported sheets or bulk crystals, r²SCAN+rVV10 missed two of our marks. Taking a top under the free atom's energy plus 0.3 eV as passable, it gave 4 of 5 reported outcomes (3 of them inferred with DFT's help), but not the only one that was blocked, Au at bilayer silica. For K on graphene it gave a binding 46% (0.46 eV) stronger, and a height just over 7% lower, than those on graphite, against marks of 25% and 7%. It met our marks on 6 bond lengths in graphene's holes (1.2% off on average; 4 are EXAFS fits of N-doped carbon powders) and on adatoms' sites and magnetism (5 of 6 right, but not Co's site).", "known_errors": "The search can miss a lower path or minimum. A second one, with other random starts and twice the effort, moved 5 of 58 random cases' barriers by over 0.1 eV: one down by 0.4 eV (53%), and four up by 8 to 14%. Another learned potential led DFT to a barrier over 0.1 eV lower in 2 of 27 (by 4 to 5%), and to such a deeper minimum in 1 of 28 (by 7% of its binding). Cells about twice as large moved 10 barriers by 0.05 eV on average (1.5% of their mean, but 45% of the smallest), and their binding energies by up to 7%, though the cases that depend most on the k-mesh weren't among them. In 4 cases VASP, on the same structures, differed by up to 0.02 eV in the barrier (at most 8%) and up to 0.13 eV in the binding energy (29% of that one).", "definitions": "A minimum counts if the guest has pulled none of the sheet's atoms from its place, or else only where no other was found. A landing is the lowest such one that an atom dropped from that side relaxed into, which can lie within the sheet, or at which the proposed paths stopped at over 2.2 Å from the middle on that side, if the way from there has the same top. A barrier is the path's top over that landing, so it leaves out the energy to get away again afterwards. The binding energy is the free atom's and the empty sheet's, less that of the deepest minimum that counts, which needn't lie on the path. A height is over the sheet's middle plane, as that lies about the atom. The solid metal is fcc Cu.", "empty_sheet": {"cell": "W27Se54", "unstrained_lattice_constant_A": 3.299, "faces_are_alike": true, "widest_straight_channel_radius_to_the_nuclei_A": 1.98, "cell_moment_muB": {"r²SCAN+rVV10": 0.0, "HSE06+rVV10": 0.0, "rev-vdW-DF2": 0.0, "RPBE": 0.0}, "highest_filled_and_lowest_empty_level_from_the_upper_vacuum_eV": {"r²SCAN+rVV10": [-5.41, -4.29], "HSE06+rVV10": [-5.66, -4.18]}}, "free_atom_moment_muB": {"r²SCAN+rVV10": 1.0, "HSE06+rVV10": 1.0, "rev-vdW-DF2": 1.0, "RPBE": 1.0}, "energies": {"barrier_from_above_eV": {"r²SCAN+rVV10": 0.98, "HSE06+rVV10": 1.19, "rev-vdW-DF2": 1.03, "RPBE": 1.23}, "binding_energy_eV": {"r²SCAN+rVV10": 1.58, "HSE06+rVV10": 1.3, "rev-vdW-DF2": 1.06, "RPBE": 0.44}, "top_over_the_free_atom_eV": {"r²SCAN+rVV10": -0.6, "HSE06+rVV10": -0.11, "rev-vdW-DF2": -0.03, "RPBE": 0.79}, "deepest_minimum_over_the_solid_metal_eV": {"r²SCAN+rVV10": 2.56}, "top_over_the_solid_metal_eV": {"r²SCAN+rVV10": 3.54}}, "agreement": {"barrier_from_above": "The 4 functionals span 0.25 eV (26% of r²SCAN+rVV10's value), and agree on the sign.", "binding_energy": "The 4 functionals span 1.14 eV (72% of r²SCAN+rVV10's value), and agree on the sign.", "top_over_the_free_atom": "The 4 functionals span 1.39 eV (232% of r²SCAN+rVV10's value), and differ in sign."}, "rates": {"about": "log₁₀ of the passages a second of an atom at the upper landing, by Arrhenius's law with an assumed, and not calculated, attempt frequency of 10¹³ per second. It leaves out getting away on the far side, and the atom's leaving by easier ways.", "at_100_C": {"r²SCAN+rVV10": -0.2, "HSE06+rVV10": -3.1, "rev-vdW-DF2": -0.9, "RPBE": -3.6, "spread_in_decades": 3.4}, "at_400_C": {"r²SCAN+rVV10": 5.7, "HSE06+rVV10": 4.1, "rev-vdW-DF2": 5.3, "RPBE": 3.8, "spread_in_decades": 1.9}}, "landing_from_above": {"height_A": 2.65, "nearest_neighbours_A": {"Se": [2.33, 2.33, 2.33], "W": [2.65]}, "guest_hirshfeld_moment_muB": 0.01, "guest_bader_charge_e": 0.44, "largest_move_of_a_sheet_atom_A": 0.11, "cell_moment_muB": {"r²SCAN+rVV10": 1.0, "HSE06+rVV10": 1.0, "rev-vdW-DF2": 1.0, "RPBE": 1.0}, "about_the_moments": "On the finer k-mesh r²SCAN+rVV10 gives the cell 0.56 μB, so these moments, and the splitting of any levels, come partly from the coarser one.", "highest_filled_and_lowest_empty_level_from_the_upper_vacuum_eV": {"r²SCAN+rVV10": [-4.2, -4.11], "HSE06+rVV10": [-4.29, -4.01]}}, "top_of_the_path": {"height_A": 0.0, "nearest_neighbours_A": {"W": [2.33, 2.35, 2.35], "Se": [2.53, 2.53, 2.54, 2.54, 2.69, 2.69]}, "guest_hirshfeld_moment_muB": 0.11, "guest_bader_charge_e": 0.1, "largest_move_of_a_sheet_atom_A": 0.43, "cell_moment_muB": {"r²SCAN+rVV10": 1.0, "HSE06+rVV10": 1.0, "rev-vdW-DF2": 1.0, "RPBE": 1.0}, "highest_filled_and_lowest_empty_level_from_the_upper_vacuum_eV": {"r²SCAN+rVV10": [-4.94, -4.51], "HSE06+rVV10": [-5.29, -4.38]}, "energy_of_bending_the_sheet_alone_eV": 2.27}, "path": {"about": "From above to below, in r²SCAN+rVV10, without the finer mesh. Energies count from the landing from above, and the images' include the smearing's entropy.", "steps": [{"minimum_eV": 0.0, "height_A": 2.65, "nearest_neighbours_A": {"Se": [2.33, 2.33, 2.33], "W": [2.65]}}, {"hop": "climbed", "top_eV": 0.54, "images_height_A": [2.65, 2.79, 2.96, 2.89, 2.74], "images_eV": [0.0, 0.3, 0.54, 0.48, 0.4], "images_cell_moment_muB": [1.0, 1.0, 1.0, 1.0, 1.0]}, {"minimum_eV": 0.4, "height_A": 2.74, "nearest_neighbours_A": {"Se": [2.33, 2.33, 2.33]}}, {"hop": "climbed", "top_eV": 0.41, "images_height_A": [2.74, 2.44, 1.94, 1.53, 1.12], "images_eV": [0.4, 0.41, 0.34, 0.28, 0.21], "images_cell_moment_muB": [1.0, 1.0, 1.0, 1.0, 1.0]}, {"minimum_eV": 0.21, "height_A": 1.12, "nearest_neighbours_A": {"Se": [2.27, 2.29, 2.29], "W": [2.46, 2.47, 2.47]}}, {"hop": "climbed", "top_eV": 1.08, "images_height_A": [1.12, 0.75, 0.0, -0.74, -1.12], "images_eV": [0.21, 0.41, 1.08, 0.41, 0.21], "images_cell_moment_muB": [1.0, 1.0, 1.0, 1.0, 1.0]}, {"minimum_eV": 0.21, "height_A": -1.12, "nearest_neighbours_A": {"Se": [2.27, 2.29, 2.29], "W": [2.46, 2.47, 2.47]}}, {"hop": "a copy of another by symmetry", "top_eV": 0.41, "images_height_A": [-1.12, -1.53, -1.94, -2.44, -2.74], "images_eV": [0.21, 0.28, 0.34, 0.41, 0.4], "images_cell_moment_muB": [1.0, 1.0, 1.0, 1.0, 1.0]}, {"minimum_eV": 0.4, "height_A": -2.74, "nearest_neighbours_A": {"Se": [2.33, 2.33, 2.33]}}, {"hop": "a copy of another by symmetry", "top_eV": 0.54, "images_height_A": [-2.74, -2.89, -2.96, -2.79, -2.65], "images_eV": [0.4, 0.48, 0.54, 0.3, 0.0], "images_cell_moment_muB": [1.0, 1.0, 1.0, 1.0, 1.0]}, {"minimum_eV": 0.0, "height_A": -2.65, "nearest_neighbours_A": {"Se": [2.33, 2.33, 2.33], "W": [2.65]}}]}, "structures": {"about": "Cartesian positions in Å, from r²SCAN+rVV10, of the guest and of 24 of the sheet's atoms about its way.", "cell": [[15.44, 8.914, 0.0], [-15.44, 8.914, 0.0], [0.0, 0.0, 17.0]], "empty": ["W 0.00 1.98 0.00", "Se 1.72 0.99 1.62", "Se 1.72 0.99 -1.62", "W -3.43 -3.96 0.00", "Se -1.72 -4.95 1.62", "Se -1.72 -4.95 -1.62", "W 0.00 -3.96 0.00", "Se 1.72 -4.95 1.62", "Se 1.72 -4.95 -1.62", "W -1.72 -0.99 0.00", "Se 0.00 -1.98 1.62", "Se 0.00 -1.98 -1.62", "W 3.43 -3.96 0.00", "W 1.72 -0.99 0.00", "Se 3.43 -1.98 1.62", "Se 3.43 -1.98 -1.62", "W -5.15 -0.99 0.00", "Se -3.43 -1.98 1.62", "Se -3.43 -1.98 -1.62", "Se -5.15 0.99 1.62", "Se -5.15 0.99 -1.62", "W -3.43 1.98 0.00", "Se -1.72 0.99 1.62", "Se -1.72 0.99 -1.62"], "landing_from_above": ["Cu -1.72 -0.99 2.69", "W 0.04 1.99 0.01", "Se 1.74 1.01 1.63", "Se 1.73 1.00 -1.62", "W -3.43 -4.00 0.01", "Se -1.72 -4.98 1.63", "Se -1.72 -4.96 -1.62", "W -0.01 -4.00 0.01", "Se 1.73 -4.98 1.62", "Se 1.71 -4.96 -1.62", "W -1.72 -0.99 0.03", "Se 0.10 -2.03 1.65", "Se 0.00 -1.98 -1.57", "W 3.43 -3.96 0.00", "W 1.75 -0.97 0.01", "Se 3.46 -1.98 1.62", "Se 3.43 -1.97 -1.62", "W -5.18 -0.97 0.01", "Se -3.53 -2.04 1.65", "Se -3.43 -1.98 -1.57", "Se -5.17 1.00 1.64", "Se -5.16 1.00 -1.62", "W -3.47 2.00 0.02", "Se -1.72 1.10 1.65", "Se -1.72 0.99 -1.57"], "top_of_the_path": ["Cu -1.71 -2.89 0.00", "W -0.02 2.06 0.00", "Se 1.71 1.02 1.62", "Se 1.71 1.02 -1.62", "W -3.68 -4.19 0.00", "Se -1.72 -5.05 1.61", "Se -1.72 -5.05 -1.61", "W 0.25 -4.20 0.00", "Se 1.85 -5.05 1.70", "Se 1.85 -5.05 -1.70", "W -1.72 -0.56 0.00", "Se 0.03 -1.97 1.59", "Se 0.03 -1.97 -1.59", "W 3.45 -4.00 0.00", "W 1.75 -0.96 0.00", "Se 3.43 -1.99 1.62", "Se 3.43 -1.99 -1.62", "W -5.18 -0.96 0.00", "Se -3.47 -1.97 1.59", "Se -3.47 -1.97 -1.59", "Se -5.14 1.02 1.62", "Se -5.14 1.02 -1.62", "W -3.42 2.06 0.00", "Se -1.72 1.21 1.72", "Se -1.72 1.21 -1.72"]}, "run_times": ["relaxation with r²SCAN+rVV10 in our DFT code (3 atoms): 8 s on 8 vCPUs (AMD EPYC).", "starting structures, relaxed by the learned potential PET-MAD-S 1.6 (81 atoms): 47 s on 4 vCPUs (AMD EPYC).", "r²SCAN+rVV10 relaxations in our DFT code, with searches for lower electronic states, 9 runs (81 to 82 atoms): 143 to 1,430 s each on 16 vCPUs (AMD EPYC, Intel Xeon).", "a search for resting places and paths, by the learned potential PET-MAD-S 1.6 (82 atoms): 1,079 s on 8 vCPUs (AMD EPYC).", "r²SCAN+rVV10 climbing elastic band in our DFT code, with a search for lower electronic states at its top, 3 runs (82 atoms): 1,204 to 2,134 s each on 16 vCPUs (AMD EPYC, Intel Xeon).", "single points in our DFT code, with searches for lower electronic states, by r²SCAN+rVV10, rev-vdW-DF2, RPBE, 4 runs (1 to 82 atoms): 31 to 3,639 s each on 16 vCPUs (AMD EPYC).", "HSE06+rVV10 single point in our DFT code, started from r²SCAN+rVV10's, with searches for lower electronic states, 4 runs (1 to 82 atoms): 22 to 130 s each on one H200.", "single points in our DFT code, with searches for lower electronic states, by r²SCAN+rVV10 (81 atoms): 470 s on 16 vCPUs (Intel Xeon).", "r²SCAN+rVV10 relaxation of the solid metal in our DFT code (1 atoms): 8 s on 8 vCPUs (AMD EPYC)."]}